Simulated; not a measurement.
{"formula": "GdLu7O12", "space_group": "I2_12_12_1", "property": "relaxed structure and formation energy", "method": {"name": "r²SCAN", "program": "dft", "known_error": "On oxides and halides in our tests, it missed measured formation enthalpies by 0.07 eV per atom and volumes by 1% on average. Its competing phases and elements may have used any of our builds. Put on one zero, their energies agreed within 0.13 meV per atom in nine of ten, but about one magnetic run in fifty ended in another state."}, "notes": ["A learned potential took the relaxation's first steps, and DFT finished it. No distortion of lower symmetry was looked for, except any that an order of spins or orbitals brings, so the crystal may be unstable against one.", "The hull is built from a list of measured and predicted phases of these elements, in the same method. Most of those were relaxed by a learned potential and then loosely by DFT, which in a few left the potential's cell as it was.", "A label such as Lu1 counts that element's sites, in the structure's order.", "The formation energy is relative to ferromagnetic hcp Gd, hcp Lu (ferromagnetic in r²SCAN, unlike the real metal; the moments lower that metal by about 25 meV per Lu atom) and O₂ molecules.", "Our list of phases has no other structure of this formula, so none was compared.", "The gap in r²SCAN is typically 20 to 30% too narrow, by our tests.", "r²SCAN can choose the wrong magnetic order, or give one to a crystal that really has none."], "caution": "Some of these results are doubtful; see the notes after them.", "structure": {"cell": {"a": 10.407, "b": 10.414, "c": 10.423}, "sites": [["Gd", "4c", 0, 0.25, 0.2182], ["Lu", "4a", 0.2847, 0, 0.25], ["Lu", "4a", 0.7811, 0, 0.25], ["Lu", "4b", 0.25, 0.2149, 0], ["Lu", "4b", 0.25, 0.7172, 0], ["Lu", "4c", 0, 0.25, 0.7169], ["Lu", "8d", 0.0015, 0.4995, 0.9973], ["O", "8d", 0.0971, 0.1419, 0.8695], ["O", "8d", 0.1006, 0.362, 0.3739], ["O", "8d", 0.1294, 0.4015, 0.6432], ["O", "8d", 0.1321, 0.0923, 0.1375], ["O", "8d", 0.1409, 0.1303, 0.5978], ["O", "8d", 0.1447, 0.3709, 0.0966]], "relaxed_in": "r²SCAN", "before_relaxation": {"source": "a guess, made by putting other elements into another crystal's structure, and relaxing or resizing it with learned potentials", "space_group": "I2_12_12_1", "cell": {"a": 10.323, "b": 10.328, "c": 10.334}, "sites": [["Gd", "4c", 0, 0.25, 0.2179], ["Lu", "4a", 0.2856, 0, 0.25], ["Lu", "4a", 0.781, 0, 0.25], ["Lu", "4b", 0.25, 0.214, 0], ["Lu", "4b", 0.25, 0.7168, 0], ["Lu", "4c", 0, 0.25, 0.7165], ["Lu", "8d", 0.0018, 0.4996, 0.9969], ["O", "8d", 0.0967, 0.1417, 0.8693], ["O", "8d", 0.1011, 0.3628, 0.3745], ["O", "8d", 0.1295, 0.4016, 0.6434], ["O", "8d", 0.133, 0.0909, 0.1367], ["O", "8d", 0.1405, 0.1307, 0.5976], ["O", "8d", 0.1455, 0.371, 0.096]]}}, "values": {"formation_energy_eV_per_atom": -3.838, "energy_above_hull_meV_per_atom": 5, "cohesive_energy_eV_per_atom": 7.26, "band_gap_eV": 3.98, "gap_is_direct": false, "least_direct_gap_eV": 4.01, "density_g_per_cm3": 9.26, "volume_Å3_per_atom": 14.12, "magnetic_order": "ferromagnetic", "kind_of_order_is_decided_in_this_method": false, "net_moment_μB_per_formula_unit": 7.0, "dimensions_of_bonding": 3, "is_polar": false, "nearest_neighbours_Å": {"Lu–O": 2.19, "Gd–O": 2.26}, "neighbours": {"Gd": "6 O (2 at 2.26, 2 at 2.30 and 2 at 2.34 Å)", "Lu1, Lu2, Lu3, Lu4, Lu5 and Lu6": "6 O at 2.19 to 2.31 Å", "O1, O3 and O5": "4 Lu at 2.19 to 2.31 Å", "O2, O4 and O6": "3 Lu at 2.20 to 2.29 Å and 1 Gd at 2.26 to 2.34 Å"}, "shortest_distances_of_other_pairs_Å": {"Lu–Lu": 3.43, "Gd–Lu": 3.47}, "lowest_mixture_of_other_formulas": [{"formula": "Lu2O3", "space_group": "Ia-3", "share_of_atoms": 0.875, "formation_energy_eV_per_atom": -3.86, "structure_is_from": "the Materials Project"}, {"formula": "Gd2O3", "space_group": "Ia-3", "share_of_atoms": 0.125, "formation_energy_eV_per_atom": -3.722, "structure_is_from": "the Materials Project"}], "energy_above_that_mixture_meV_per_atom": 5}, "notes_on_the_results": {"notes": ["The lowest orders that were compared lie within 1 meV per magnetic atom of each other, so in this method the crystal would order only below about 10 K, if at all, unless other pairs of spins couple more strongly.", "Through its 6 O, Gd shares edges with 6 Lu, and corners with 6 Lu. Through its 6 O, each Lu shares edges with 0 to 2 Gd and 4 to 6 Lu, and corners with 0 to 2 Gd and 4 to 6 Lu (Lu–O–Lu 123 to 128°).", "The relaxed crystal is itself among the listed phases, one built by analogy with a form of DyY₇O₁₂.", "The magnetic order is undecided, since the lowest states are too close to rank with confidence.", "The band gap runs from the top of the valence bands at Γ in the majority spin to the bottom of the conduction bands at Γ in the other. The least direct gap within one spin lies at Γ."]}, "run_times": {"relaxation_and_ground_state": ["The learned potential PET-OMat, first guess at the structure, which DFT may not use (40 atoms): 16 s on 4 vCPUs (AMD EPYC).", "r²SCAN single point, 13 runs (spin-polarised): from 38 s (40 atoms, 3×3×3 k-mesh, light settings) to 98 s (80 atoms, 16 k-points, light settings) on 16 vCPUs (AMD EPYC), summing to 14 min.", "r²SCAN relaxation (40 atoms, 3×3×3 k-mesh, spin-polarised, 6 steps): 97 s on 16 vCPUs (AMD EPYC).", "r²SCAN single point with band energies, 2 runs (40 atoms, 72 k-points, spin-polarised): 74 s (bands at 4 k-points) and 1.9 min (bands at 37 k-points) on 16 vCPUs (AMD EPYC).", "Together these used 5.1 vCPU-hours."]}}